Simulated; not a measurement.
{"formula": "Cs2NdInCl6", "space_group": "P2_1/c", "property": "Bader charges", "method": {"name": "r²SCAN+rVV10, with Bader's analysis of the density", "program": "our DFT code", "known_error": "In our tests on ten compounds of lanthanides with 4f in the core, our DFT code's charge on the lanthanide was 0.03 to 0.08 e higher than VASP's, and no other element's differed by more."}, "notes": ["A Bader charge is not an oxidation state: in a salt it's usually smaller, and in an alloy it also counts how the atoms share the space.", "Our own script averages the atoms' charges, and gives any maximum of the density on a bond between two like atoms of a non-metal or metalloid to those atoms.", "The remaining notes are on the crystal's structure and ground state.", "Nd is calculated as trivalent, with its 4f electrons held in the core, so their moment and levels are left out. Its PAW file is pslibrary's, regenerated with an added f projector that was set by agreement with VASP.", "The gap in r²SCAN+rVV10 is usually too narrow, but the 4f levels that are left out, above all Pr's and Tb's, can really lie inside a wide gap, and make the real one narrower still."], "values": {"mean_charges_e": {"Cs": 0.88, "Nd": 2.14, "In": 0.81, "Cl": -0.78}, "mean_basin_volumes_Å3": {"Cs": 39.3, "Nd": 18.4, "In": 29.8, "Cl": 36.4}}, "structure": {"cell": {"a": 7.526, "b": 8.329, "c": 13.437, "beta": 122.65}, "sites": [["Cs", "4e", 0.2782, 0.0745, 0.7468], ["Nd", "2a", 0, 0, 0], ["In", "2d", 0.5, 0, 0.5], ["Cl", "4e", 0.1557, 0.0201, 0.2362], ["Cl", "4e", 0.2121, 0.716, 0.0407], ["Cl", "4e", 0.3404, 0.1725, 0.0368]], "relaxed_in": "r²SCAN+rVV10", "starting_structure": "a calculated one from the Alexandria database"}, "ground_state": {"method": "r²SCAN+rVV10", "program": "our DFT code", "energy_above_hull_meV_per_atom": 54, "magnetic_order_without_4f_moments": "none"}, "notes_on_the_results": {"notes": ["The basins leave out 3% of the cell, where the density is under 0.001 electrons per bohr³."]}, "run_times": {"this_property": ["Our DFT code, r²SCAN+rVV10 single point with Bader charges (20 atoms, 60 k-points): 25 s on 16 vCPUs (Intel Xeon)."]}}